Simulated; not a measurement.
{"formula": "AlAs", "space_group": "P6_3mc", "property": "point defect", "of": {"defect": "As on Al's site"}, "method": {"name": "HSE06 supercell at one k-point, with the atoms held where r²SCAN left them after a search in PBEsol, and corrected for its size", "program": "VASP 6.6.1, with our DFT code for the band gap and the permittivities, and pydefect 0.10.1 for the correction"}, "notes": ["Charges from +2 to −2 were calculated, in a supercell of 48 atoms whose images lie 10.4 Å apart. There, at one mean-value k-point, away from Γ, VASP relaxed 19 defect structures with PBEsol, and then, with r²SCAN, the best at each charge that the defect held. A relaxation stops, often at its first step in the second functional, once it is predicted to gain under 4 meV more in the first or 8 meV in the second, and that gain is counted. One that runs out of steps may have up to 50 meV left. The size correction (after Kumagai and Oba) uses a static permittivity of 10.0 to 10.7 by axis.", "Only the nearest neighbours are listed, so longer bonds may be left out.", "The remaining notes are on the crystal's structure and ground state.", "The gap in r²SCAN is typically 20 to 30% too narrow, by our tests."], "caution": "Some of these results are doubtful; see the notes after them.", "structure": {"cell": {"a": 4.007, "c": 6.586}, "sites": [["Al", "2b", "1/3", "2/3", 0], ["As", "2b", "1/3", "2/3", 0.3744]], "relaxed_in": "r²SCAN", "starting_structure": "a calculated one from the Alexandria database"}, "values": {"host_band_gap_eV": 2.39, "stable_charges": [2, 1, 0, -2], "further_charges_may_be_stable": true, "transition_levels": [{"charges": "+2/+1", "above_valence_band_eV": 0.56, "below_conduction_band_eV": 1.83}, {"charges": "+1/0", "above_valence_band_eV": 0.99, "below_conduction_band_eV": 1.4}, {"charges": "0/-2", "above_valence_band_eV": 2.17, "below_conduction_band_eV": 0.22}]}, "ground_state": {"method": "r²SCAN", "program": "our DFT code", "energy_above_hull_meV_per_atom": 6, "magnetic_order": "none"}, "notes_on_the_results": {"notes": ["VASP then ran HSE06 on five of the defect's structures and on the perfect cell, with the atoms held. Those are the states that were stable in r²SCAN or might become so, and the hybrid hasn't tested any other charge. The valence-band top is the perfect cell's highest level, moved by r²SCAN's step from its k-point to the true top, and the gap of 2.4 eV is HSE06's by our DFT code.", "As the Fermi level rises through the gap, the defect's charge goes from +2 to +1, then 0, then −2. (+2/+1) lies 0.56 eV above the valence-band top and 1.83 eV below the conduction-band bottom. (+1/0) lies 0.99 eV above the valence-band top and 1.40 eV below the conduction-band bottom. (0/−2) lies 2.17 eV above the valence-band top and 0.22 eV below the conduction-band bottom. It takes more than one electron at once, but there the charge −1 lies 0.02 eV higher, so near that a negative U isn't shown.", "Counting from the valence-band top, the study from r²SCAN's energies, in the same gap, has (+2/+1) at 0.46 eV; (+1/0) at 0.93 eV; (0/−2) at 2.16 eV.", "At a charge of +2, it has 4 As at 2.48 Å, where Al had 4 As at 2.46 Å. At a charge of +1, with one unpaired electron and 82% of the atoms' spin on five As, it has 4 As at 2.54 Å, where Al had 4 As at 2.46 Å. At a charge of 0, it has 4 As at 2.58 to 2.60 Å, where Al had 4 As at 2.46 Å. At a charge of −2, it has 3 As at 2.58 to 2.60 Å and 1 Al at 2.88 Å, where Al had 4 As at 2.46 Å (of which 1 As is now 3.25 Å away), and lies 1.0 Å off the site.", "That near the conduction-band bottom, and at so high a charge, (0/−2) may not lie in the gap at all, given the error of the correction for the cell's size.", "The remaining notes are on the crystal's structure and ground state.", "The crystal lies 6 meV per atom above another structure of this formula, a measured one (COD 1540257) in space group F-43m."], "on_the_method": {"known_error": "This sort of defect wasn't checked systematically, but donors' levels deeper than 0.1 eV were 0.3 eV from measured ones on average, and anion vacancies' 0.5 eV."}}, "run_times": {"this_property": ["Our DFT code, r²SCAN single point (4 atoms, 144 k-points): 5 s on 4 vCPUs (Intel Xeon).", "Our DFT code, HSE06 single point with band energies (4 atoms, 144 k-points, bands at 1 k-point): 11 s on 16 vCPUs (Intel Xeon).", "Our DFT code, r²SCAN single point with band energies (4 atoms, 245 k-points, bands at 4 k-points): 6 s on 4 vCPUs (Intel Xeon).", "Our DFT code, r²SCAN DFPT Γ-point phonons, permittivity and Born charges with their ground state (4 atoms, 196 k-points, 600-point k-mesh for the density and further k-points of its own for the field's response): 38 s on 4 vCPUs (AMD EPYC).", "pydefect, finite-size charge corrections, 21 runs: 2 to 4 s each on 4 vCPUs, summing to 57 s.", "Its runs, timed or not, include those on the perfect crystal, and the semilocal search for the defect's structures."]}}